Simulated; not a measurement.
{"formula": "Au3ZnGa", "space_group": "P2_1/m", "property": "plasma frequency and Fermi velocity", "method": {"name": "r²SCAN", "program": "The DFT code and BoltzTraP2 26.3.1", "known_error": "In our tests on 28 metals, its plasma frequencies missed the measured ones by 13% in the median and were mostly too high, most of all in the magnets Fe and FeSn, at 1.7 and 2.6 times the measured."}, "notes": ["BoltzTraP2 interpolated the bands from 872 irreducible k-points. The sums over the Fermi surface are at 300 K, without spin–orbit coupling. The plasma frequency is Drude's, unscreened. All electrons are taken to have one mean free path λ, which isn't calculated. Correlations that make electrons heavier are left out."], "values": {"plasma_frequency_eV": 6.55, "rms_fermi_velocity_1e5_m_per_s": 10.8, "resistivity_times_mean_free_path_1e-16_ohm_m2": 13.0, "lowest_plasma_frequency_eV": 5.54, "highest_plasma_frequency_eV": 7.99, "resistivity_times_mean_free_path_along_best_axis_1e-16_ohm_m2": 9.19, "resistivity_times_mean_free_path_along_worst_axis_1e-16_ohm_m2": 17.0}, "structure": {"cell": {"a": 5.637, "b": 4.275, "c": 7.338, "beta": 101.28}, "sites": [["Au", "2e", 0.093, 0.25, 0.4019], ["Au", "2e", 0.5698, 0.25, 0.6344], ["Au", "2e", 0.8187, 0.25, 0.0217], ["Zn", "2e", 0.1397, 0.25, 0.7628], ["Ga", "2e", 0.4231, 0.25, 0.1599]], "relaxed_in": "r²SCAN", "starting_structure": "a calculated one from the Alexandria database"}, "ground_state": {"method": "r²SCAN", "program": "dft", "energy_above_hull_meV_per_atom": 44, "magnetic_order": "none"}, "notes_on_the_results": {"notes": ["The plasma frequency is 7.99 eV along b, 5.86 at 3° from a and 5.54 at 3° from the normal to the ab plane, with a root mean square of 6.55. On their own k-mesh, these sums have 0.25 states per eV and atom at the Fermi level.", "The resistivity times λ is 9.19 × 10⁻¹⁶ Ω m² along b, 15.9 at 15° from the normal to the bc plane and 17.0 at 15° from c, with a harmonic mean of 13.0."]}, "run_times": {"this_property": ["r²SCAN single point with band energies, 5 runs (10 atoms, 240 k-points): from 15 s (bands at 330 k-points) to 23 s (bands at 320 k-points) on 16 vCPUs (AMD EPYC), summing to 96 s.", "BoltzTraP2, band interpolation and Boltzmann transport, 3 runs (10 atoms, 5 bands): from 11 s (124 irreducible k-points) to 14 s (872 irreducible k-points) on 4 vCPUs (AMD EPYC), summing to 37 s.", "Together these used 28 vCPU-minutes."]}}